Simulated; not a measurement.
{"formula": "Sr2CrSbO6", "space_group": "I4/m", "property": "magnetic ground state among collinear orders", "method": {"name": "r²SCAN+U (U = 1 eV on Cr)", "program": "dft", "known_error": "On oxides and halides with a U in our tests, it told rightly whether a magnet has a net moment or is an antiferromagnet in 158 of 184, missed measured ordered moments by 0.3 μB on average, and gave an order to 10 of 11 that really have none. Its competing phases and elements may have used one too. Put on one zero, their energies agreed within 0.13 meV per atom in nine of ten, but about one magnetic run in fifty ended in another state."}, "notes": ["The moments are spins alone, and a site's is that within a sphere whose radius is about 0.4 of its atom's shortest bond.", "The values with spin–orbit coupling rest on a further run, with no atom moved and the spins started along c. All the others leave it out.", "In our tests on oxides, the gap in r²SCAN with a U missed measured ones by 0.5 eV on average, and was about as often too wide as too narrow."], "caution": "Some of these results are doubtful; see the notes after them.", "structure": {"cell": {"a": 5.545, "c": 7.963}, "sites": [["Sr", "4d", 0, 0.5, 0.25], ["Cr", "2a", 0, 0, 0], ["Sb", "2b", 0, 0, 0.5], ["O", "4e", 0, 0, 0.2514], ["O", "8h", 0.2138, 0.289, 0]], "relaxed_in": "r²SCAN+U (U = 1 eV on Cr)", "starting_structure": "a calculated one from the Materials Project"}, "values": {"magnetic_order": "antiferromagnetic", "kind_of_order_is_decided_in_this_method": true, "net_moment_μB_per_formula_unit": 0.0, "site_moments_μB": {"Cr": [2.43, -2.43]}, "with_spin_orbit": {"sizes_of_spin_moments_μB": {"Cr": 2.43}}, "without_it_on_the_same_k_points": {"sizes_of_spin_moments_μB": {"Cr": 2.43}}, "list_of_orders": [{"order": "the ground state's order (spins opposed in none of the Cr–Cr pairs at 5.55 Å and all at 5.59 Å)", "energy_meV_per_magnetic_atom": -3.0}, {"order": "parallel spins", "energy_meV_per_magnetic_atom": 0}, {"order": "spins opposed in half of the Cr–Cr pairs at 5.55 Å and half at 5.59 Å", "energy_meV_per_magnetic_atom": 0.1}, {"order": "spins opposed in all of the Cr–Cr pairs at 5.55 Å and half at 5.59 Å", "energy_meV_per_magnetic_atom": 1.7}]}, "ground_state": {"method": "r²SCAN+U", "program": "dft", "energy_above_hull_meV_per_atom": 0}, "notes_on_the_results": {"notes": ["By their coarse meshes of k-points, the list's energies can be several meV off.", "Spins are parallel out to 5.55 Å, and opposed in all of the Cr–Cr pairs at 5.59 Å and in none at 7.84 Å. The spins form alternating (001) layers, 4.0 Å apart.", "This is the lowest state found from five collinear starts. The list's distances and energies, per Cr, are from rougher runs with fewer k-points, on the structure relaxed from parallel spins. With the full k-points, and relaxed only where that promised a gain, this state lies 3.0 meV per Cr below parallel spins. Relaxing this order promised next to no gain, so its structure is the one to which the parallel start relaxed. The list leaves out the state without moments, which lies at +3366."]}}